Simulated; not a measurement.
{"formula": "Au2B2SeS3", "space_group": "C2", "property": "refractive index and optical absorption", "method": {"name": "r²SCAN by independent particles, moved to HSE06's gap, without excitons, local fields, phonons or spin–orbit coupling", "program": "dft", "known_error": "In our tests on 54 crystals with direct gaps over 1.2 eV, it missed the refractive index measured below the gap by 3% on average, while Abbe numbers were about a quarter too high, and absorption near the edge was often only half the measured."}, "notes": ["If p, d or f levels of Au form a band edge, spin–orbit coupling mixes them, which can brighten a weak or forbidden transition, though not one that parity forbids, and can shrink the spread between polarisations.", "The onsets share the error of HSE06's gap. In our tests on 150 semiconductors to which it gave 1 to 4 eV, HSE06 missed the measured gap by 0.3 eV on average, and was up to about 1 eV too narrow in ionic ones.", "The remaining notes are on the crystal's structure and ground state.", "The gap in r²SCAN is typically 20 to 30% too narrow, by our tests.", "With spin–orbit coupling a gap in r²SCAN is usually too narrow, so it needn't be nearer the real one than the gap without."], "caution": "Some of these results are doubtful; see the notes after them.", "values": {"refractive_index_at_long_wavelengths": 2.97, "electronic_permittivity": 8.83, "refractive_index_at_589_nm": 3.25, "refractive_index_at_589_nm_by_polarisation": {"at 57° from a": 3.06, "along b": 3.24, "at 24° from c": 3.44}, "birefringence_at_long_wavelengths": 0.281, "birefringence_at_589_nm": 0.386, "abbe_number": null, "onset_of_direct_absorption_at_1_per_μm_eV": 2.77, "onset_above_band_gap_eV": 0.52, "onset_of_direct_absorption_at_10_per_μm_eV": 3.1, "direct_absorption_at_589_nm_per_μm": 0, "efficiency_of_an_ideal_solar_cell_0.5_μm_thick_by_direct_absorption_percent": 7.0}, "structure": {"cell": {"a": 10.581, "b": 5.369, "c": 5.576, "beta": 122.32}, "sites": [["Au", "4c", 0.1214, 0, 0.8038], ["B", "4c", 0.1324, 0.5211, 0.3888], ["Se", "2a", 0, 0.7155, 0], ["S", "2b", 0, 0.3689, 0.5], ["S", "4c", 0.2295, 0.2528, 0.3184]], "relaxed_in": "r²SCAN", "starting_structure": "a guess, made by putting other elements into a known structure and scaling its cell"}, "ground_state": {"method": "r²SCAN", "program": "dft", "energy_above_hull_meV_per_atom": 252, "magnetic_order": "none"}, "notes_on_the_results": {"notes": ["Every transition is moved up by 0.56 eV, which makes the least direct gap 2.45 eV, as in HSE06. The band gap in HSE06 is 2.26 eV, and without phonons nothing is absorbed between the two.", "The transition across r²SCAN's least direct gap, at Γ, is weak: its Kane energy 2|p|²/m is 0.39 eV, as a mean over polarisations. The first transition at that point whose mean Kane energy is 1 eV or more lies 0.29 eV higher.", "Direct absorption that is under 1 per μm, but can still matter in a thick piece, begins at the least direct gap of 2.45 eV.", "Some polarisation reaches 1 per μm at 2.75 eV, and at 2.85 eV all of them do, a spread of 0.10 eV. The first polarisation lies at 56° from c and the last at 24° from c, 81° apart.", "Up to 9 eV, the mean ε₂, smoothed, has peaks of 13 at 5.0 eV and 9.0 at 7.6 eV.", "The mean index rises by 0.2932 from 656 to 486 nm, for an Abbe number of 7.7, which doesn't count, since the crystal absorbs at or near those wavelengths.", "Sunlight (AM1.5G) offers 9.7 mA/cm² above the band gap of 2.26 eV, of which a film 500 nm thick on a mirror, with no reflection at its front, absorbs 3.9 by direct transitions. With only the radiative loss of a perfect absorber with that gap, a film's efficiency would be 7.0%.", "Spin–orbit coupling, which is left out, narrows the least direct gap by 0.09 eV, and may move the onsets by as much.", "The remaining notes are on the crystal's structure and ground state.", "The crystal's relaxation moved far from the starting structure.", "Started from a learned potential's guess instead, DFT relaxes the crystal into another form, with space group C2 and 16.65 Å³ per atom, which is 5 meV per atom lower, and which the energy above the hull doesn't count."]}, "run_times": {"this_property": ["HSE06 single point with band energies (8 atoms, 75 k-points, bands at 7 k-points): 26 s on 16 vCPUs (AMD EPYC).", "r²SCAN single point with independent-particle optics, 2 runs (8 atoms, 135 k-points): 18 s (1 k-point for the optics, 13 empty bands) and 6.7 min (28 empty bands) on 4 vCPUs (AMD EPYC).", "Together these used 35 vCPU-minutes."]}}